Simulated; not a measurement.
{"formula": "Li2EuGeS4", "space_group": "I-42m", "property": "relaxed structure and ground state", "method": {"name": "optB88-vdW", "program": "VASP 6.6.1", "in_general": "The crystal is relaxed with density functional theory in VASP, a plane-wave PAW code, using optB88-vdW, a nonlocal van der Waals functional, with spin. DFT starts from a learned potential's guess (PET-MAD or PET-OMat) where that lies near the starting structure, and from the starting structure too where the guess goes far. A few collinear magnetic orders are tried wherever a moment survives, and the relaxation keeps the starting symmetry unless such an order lowers it. All this is at 0 K, for perfectly ordered crystals, without zero-point energy, spin–orbit coupling or a Hubbard U. VASP gives the energies, forces and stresses, and our own optimiser moves the atoms and the cell, with the stress corrected for the finite cutoff.", "caveats": ["The ground state's runs didn't search the filling of the open d or f shell, so a state of lower energy, perhaps with a gap, may have been missed."]}, "caution": "Some of these results are doubtful; see the notes after them.", "structure": {"cell": {"a": 6.532, "c": 7.673}, "sites": [["Li", "4d", 0, 0.5, 0.25], ["Eu", "2a", 0, 0, 0], ["Ge", "2b", 0, 0, 0.5], ["S", "8i", 0.2004, 0.2004, 0.3338]], "relaxed_in": "optB88-vdW", "starting_structure": "a measured one from the Crystallography Open Database", "before_relaxation": {"space_group": "I-42m", "cell": {"a": 6.545, "c": 7.696}, "sites": [["Li", "4d", 0, 0.5, 0.25], ["Eu", "2a", 0, 0, 0], ["Ge", "2b", 0, 0, 0.5], ["S", "8i", 0.1964, 0.1964, 0.3364]]}}, "values": {"volume_Å3_per_atom": 20.46, "density_g_per_cm3": 3.72, "formation_energy_eV_per_atom": -1.352, "band_gap_eV": 0.0, "magnetic_order": "ferromagnetic", "net_spin_moment_μB_per_formula_unit": 6.99, "largest_atomic_spin_moment_μB": 6.8}, "measured": ["Measured at an unlisted temperature: a = 6.545 Å and c = 7.696 Å (Aitken et al., Chemistry of Materials, 2001; COD 4000111). The relaxed volume is 0.7% smaller. In the measured cell, the relaxed fractional coordinates put every atom within 0.05 Å of its measured place."], "notes_on_the_results": {"notes": ["Relaxed Li₂EuGeS₄: space group I-42m, 8 atoms in the primitive cell, 20.46 Å³ per atom, 3.72 g/cm³", "Neighbours: Li has 4 S at 2.44 Å [LiS₄, with angles of 94 and 149°]. Eu has 8 S (4 at 3.05 and 4 at 3.16 Å) [EuS₈ triangular dodecahedron]. Ge has 4 S at 2.25 Å [GeS₄ tetrahedron]. S has 1 Ge at 2.25 Å, 2 Li at 2.44 Å and 2 Eu at 3.05 and 3.16 Å. The shortest Li–Eu distance is 3.79 Å, Li–Ge 3.79 Å, Li–Li 3.84 Å and Eu–Ge 3.84 Å.", "Formation energy: −1.352 eV per atom, from bcc Li (space group Im-3m), bcc Eu (space group Im-3m, antiferromagnetic in optB88-vdW), Ge (space group Fd-3m) and orthorhombic S₈ (space group Fddd).", "Magnetism: undecided, since the lowest states are too close to rank with confidence. One has opposed spins and no net moment, and the results here are for another, which is ferromagnetic, with a net moment of 6.99 μB per formula unit (μ₀M = 0.498 T). The pairs that S bridges at over 140° are Eu–S–Eu at 6.00 Å (151°). The moments within atomic spheres, whose radii are about 0.4 of each atom's shortest bond and so grow with it, are Eu 6.80 μB.", "No state is clearly lower than this one, of those found from four collinear starts. On the structure relaxed from parallel spins, rougher runs with fewer k-points give the states these energies in meV per Eu, by the share of Eu–Eu pairs that are opposed: half at 6.00 Å and half at 6.53 Å, −1.4; half at 6.00 Å and all at 6.53 Å, −0.6; all at 6.00 Å and none at 6.53 Å, −0.1; parallel, 0. With the full k-points, and relaxed only where that promised a gain, the best other state lies 1.5 meV per Eu lower. That is within these runs' error, and here parallel spins are shown.", "Band gap (optB88-vdW): none, or under 0.05 eV, as the valence and conduction bands touch or nearly do. The density of states at the Fermi level, averaged over about 0.1 eV, is 0.09 per eV per atom. Its spin polarisation is 75%, in favour of the majority spin. It is on the verge of being a half-metal, and isn't counted as one: the majority spin has a gap of 0.12 eV, with the Fermi level within 0.05 eV of its upper edge. But optB88-vdW puts europium's filled 4f states too high, which often closes a gap, and makes what is said of the two spins unreliable. The electrons here nearly fill whole bands, so the real crystal may well be a semiconductor."], "on_the_method": {"caveats": ["The density of states at the Fermi level, averaged over about 0.1 eV, is 0.09 per eV per atom. Its spin polarisation is 75%, in favour of the majority spin. It is on the verge of being a half-metal, and isn't counted as one: the majority spin has a gap of 0.12 eV, with the Fermi level within 0.05 eV of its upper edge. But optB88-vdW puts europium's filled 4f states too high, which often closes a gap, and makes what is said of the two spins unreliable."]}}, "run_times": {"this_calculation": ["The learned potential PET-OMat, first guess at the structure, which DFT may not use (8 atoms): 9 s on 4 vCPUs (Intel Xeon).", "VASP, optB88-vdW single point, 6 runs (8 atoms, spin-polarised): from 31 s (3×3×3 k-mesh, light settings) to 1.9 min (360 k-points) on 16 vCPUs, summing to 7.9 min.", "VASP, optB88-vdW single point, 4 runs (16 atoms, spin-polarised): from 66 s (72 k-points, light settings) to 5.0 min (180 k-points) on 32 vCPUs, summing to 11 min.", "The learned potential PET-OMat, finite-difference Hessian to precondition DFT's relaxation (8 atoms): 10 s on 4 vCPUs (Intel Xeon).", "VASP, optB88-vdW relaxation (8 atoms, 75 k-points, spin-polarised, 3 steps): 2.5 min on 16 vCPUs (AMD EPYC).", "VASP, optB88-vdW single point with band energies (8 atoms, 360 k-points, bands at 354 k-points, spin-polarised): 8.3 min on 16 vCPUs (AMD EPYC).", "Together these used 11 vCPU-hours."]}}